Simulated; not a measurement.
{"formula": "Sc3SiS2", "space_group": "Immm", "property": "surface energy and work function", "of": {"face": "(0 1 1)", "terminations": ["Sc, with Si at 0.79 Å beneath it as cut", "S, with Sc at 0.80 Å and S at 1.61 Å beneath it as cut"]}, "method": {"name": "r²SCAN on a slab", "program": "dft", "known_error": "In our r²SCAN tests, work functions were 0.2 eV too low on average and up to 0.7 (37 faces of 16 crystals), and five elements' mean surface energies within 21% of measurement; compounds' are untested."}, "notes": ["The surface stress is rough: in our test on one face of a metal, it went from 0.8 to 1.9 N/m with the mesh and the thickness.", "The cut breaks 17.1 Sc–S (2.65 to 2.66 Å) and 4.3 Sc–Si (2.65 Å) bonds per nm², for the two new faces together.", "The slab's two sides differ, so its energy and stress are their means, and any pair of numbers is in the order of the terminations.", "The slab is bare and stoichiometric. A learned potential (PET-OMat) chose its cut and starting positions, from which r²SCAN relaxed it, with its middle held. A reconstruction may have been missed, and no other thickness was tried."], "structure": {"cell": {"a": 3.742, "b": 5.302, "c": 11.309}, "sites": [["Sc", "2a", 0, 0, 0], ["Sc", "4i", 0, 0, 0.335], ["Si", "2d", 0.5, 0, 0.5], ["S", "4j", 0.5, 0, 0.1672]], "relaxed_in": "r²SCAN", "starting_structure": "a calculated one, made by putting other elements into a structure from the Materials Project or the Crystallography Open Database and relaxing it with the learned potential PET-OMat", "slab": {"atoms": 18, "thickness_A": 14.4, "surface_cell": {"a": 3.74, "b": 6.52, "gamma": 73.3}}}, "values": {"mean_surface_energy_J_per_m2": 1.26, "work_function_eV": [3.12, 4.41], "mean_tensile_surface_stress_averaged_over_directions_N_per_m": 0.7, "outer_atoms_move_out_from_slab_middle_A": [{"Sc": -0.23}, {"S": -0.05}]}, "ground_state": {"method": "r²SCAN", "program": "dft", "energy_above_hull_meV_per_atom": 10, "magnetic_order": "none"}, "notes_on_the_results": {"notes": ["Another cut of this face gives 1.28 J/m²."]}, "run_times": {"this_property": ["The learned potential PET-OMat, first guess at the structure, which DFT may not use (6 atoms): 11 s on 4 vCPUs (AMD EPYC).", "The learned potential PET-OMat, screening and relaxations of candidate slabs, 3 runs (at most 112 atoms): from 22 s (1 face) to 1.9 min (14 faces) on 16 vCPUs (AMD EPYC), summing to 2.8 min.", "r²SCAN relaxation in a fixed cell, 4 runs (cell with vacuum): from 14 s (18 atoms, 70 k-points, 5 steps) to 37 s (36 atoms, 30 k-points, 4 steps) on 16 vCPUs, summing to 1.7 min.", "r²SCAN single point, 2 runs: 49 s (6 atoms, 3,025 k-points) and 2.9 min (30 atoms, 121 k-points, cell with vacuum) on 4 vCPUs.", "r²SCAN single point, 6 runs: from 14 s (18 atoms, 165 k-points, cell with vacuum) to 39 s (36 atoms, 72 k-points, cell with vacuum) on 16 vCPUs (AMD EPYC), summing to 2.4 min.", "Together these used 2.1 vCPU-hours.", "These runs were for 4 cuts of its faces together."]}}